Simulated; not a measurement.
{"formula": "RhAs3", "space_group": "Im-3", "property": "relaxed structure and ground state", "method": {"name": "BLYP", "program": "dft", "in_general": "The crystal is relaxed with density functional theory in a plane-wave PAW code, using BLYP, a GGA functional, with spin. DFT starts from a learned potential's guess (PET-MAD or PET-OMat) where that lies near the starting structure, and from the starting structure too where the guess goes far. A few collinear magnetic orders are tried wherever a moment survives, and the relaxation keeps the starting symmetry unless such an order lowers it. All this is at 0 K, for perfectly ordered crystals, without zero-point energy, spin–orbit coupling, a Hubbard U or long-range dispersion forces."}, "values": {"volume_Å3_per_atom": 20.87, "density_g_per_cm3": 6.52, "formation_energy_eV_per_atom": -0.32, "band_gap_eV": 0.0, "magnetic_order": "none"}, "structure": {"cell": {"a": 8.74}, "sites": [["Rh", "8c", 0.25, 0.25, 0.25], ["As", "24g", 0, 0.1458, 0.3479]], "relaxed_in": "BLYP", "starting_structure": "a measured one from the Crystallography Open Database", "before_relaxation": {"space_group": "Im-3", "cell": {"a": 8.451}, "sites": [["Rh", "8c", 0.25, 0.25, 0.25], ["As", "24g", 0, 0.1459, 0.3483]]}}, "measured": ["Measured at an unlisted temperature: a = 8.451 Å (Acta Chemica Scandinavica A 28, 99, 1974; COD 9015095). The relaxed volume is 10.6% larger. In the measured cell, the relaxed fractional coordinates put every atom within 0.01 Å of its measured place."], "notes_on_the_results": {"notes": ["Relaxed RhAs₃: space group Im-3, 16 atoms in the primitive cell, 20.87 Å³ per atom, 6.52 g/cm³", "Neighbours: Rh has 6 As at 2.52 Å [RhAs₆ octahedron, angles 84 to 96°]. As has 2 Rh at 2.52 Å and 2 As at 2.55 and 2.66 Å.", "Formation energy: −0.320 eV per atom, from fcc Rh (space group Fm-3m) and grey As (space group R-3m).", "Magnetism: no moments survive from a start with parallel spins.", "Band gap (BLYP): none, as the valence and conduction bands overlap, by at least 0.11 eV. The density of states at the Fermi level, averaged over about 0.1 eV, is under 0.02 per eV per atom."]}, "run_times": {"this_calculation": ["BLYP single point, 4 runs (16 atoms): from 5 s (5×5×5 k-mesh, light settings) to 9 s (256 k-points) on 4 vCPUs (AMD EPYC), summing to 27 s.", "BLYP relaxation (16 atoms, 5×5×5 k-mesh, 5 steps): 9 s on 4 vCPUs (AMD EPYC).", "BLYP single point with band energies, 2 runs (16 atoms, 6×6×6 k-mesh): 15 s (bands at 59 k-points) and 24 s (bands at 152 k-points) on 16 vCPUs (Intel Xeon).", "BLYP single point with band energies, 2 runs (16 atoms, 6×6×6 k-mesh): 10 s (bands at 12 k-points) and 12 s (bands at 19 k-points) on 4 vCPUs (AMD EPYC).", "Together these used 14 vCPU-minutes."]}}